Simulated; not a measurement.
{"formula": "Hf3N2", "space_group": "R-3c", "property": "plasma frequency and Fermi velocity", "method": {"name": "r²SCAN", "program": "The DFT code and BoltzTraP2 26.3.1", "known_error": "In our tests on 28 metals, its plasma frequencies missed the measured ones by 13% in the median and were mostly too high, most of all in the magnets Fe and FeSn, at 1.7 and 2.6 times the measured."}, "notes": ["BoltzTraP2 interpolated the bands from 489 irreducible k-points. The sums over the Fermi surface are at 300 K, without spin–orbit coupling. The plasma frequency is Drude's, unscreened. All electrons are taken to have one mean free path λ, which isn't calculated. Correlations that make electrons heavier are left out."], "structure": {"cell": {"a": 5.571, "c": 15.437}, "sites": [["Hf", "18e", 0.3265, 0, 0.25], ["N", "12c", 0, 0, 0.1621]], "relaxed_in": "r²SCAN", "starting_structure": "a calculated one from the Alexandria database"}, "values": {"plasma_frequency_eV": 3.02, "rms_fermi_velocity_1e5_m_per_s": 3.99, "resistivity_times_mean_free_path_1e-16_ohm_m2": 23.0, "lowest_plasma_frequency_eV": 2.7, "highest_plasma_frequency_eV": 3.58, "resistivity_times_mean_free_path_along_best_axis_1e-16_ohm_m2": 16.6, "resistivity_times_mean_free_path_along_worst_axis_1e-16_ohm_m2": 28.5}, "ground_state": {"method": "r²SCAN", "program": "dft", "energy_above_hull_meV_per_atom": 54, "magnetic_order": "none"}, "notes_on_the_results": {"notes": ["The plasma frequency is 2.70 eV in the ab plane and 3.58 along c, with a root mean square of 3.02. On their own k-mesh, these sums have 0.30 states per eV and atom at the Fermi level.", "The resistivity times λ is 28.5 × 10⁻¹⁶ Ω m² in the ab plane and 16.6 along c, with a harmonic mean of 23.0.", "The remaining notes are on the crystal's structure and ground state.", "The crystal lies 54 meV per atom above another structure of this formula, one from the Materials Project in space group R-3m."]}, "run_times": {"this_property": ["r²SCAN single point with band energies (10 atoms, 7×7×7 k-mesh, bands at 72 k-points): 19 s on 4 vCPUs (AMD EPYC).", "r²SCAN single point with band energies, 4 runs (10 atoms, 7×7×7 k-mesh): from 10 s (bands at 189 k-points) to 16 s (bands at 320 k-points) on 16 vCPUs (AMD EPYC), summing to 58 s.", "BoltzTraP2, band interpolation and Boltzmann transport, 3 runs (10 atoms): from 5 s (7 bands, 189 irreducible k-points) to 6 s (7 bands, 489 irreducible k-points) on 4 vCPUs (AMD EPYC), summing to 17 s.", "Together these used 18 vCPU-minutes."]}}